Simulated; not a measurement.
{"formula": "Er2Ni2In", "space_group": "Cmmm", "property": "optical response and colour of a metal", "method": {"name": "r²SCAN", "program": "our DFT code", "known_error": "In our tests on 21 metals, its reflectance near 633 nm missed the measured one by 4 percentage points in the median, but by 19 to 28 in copper, TiN and AuAl₂, and in an earlier test by 38 in VN."}, "notes": ["The spectrum is that of independent particles, without local fields or spin–orbit coupling. The free electrons' damping isn't calculated, but taken as 0.1 eV. The transitions between bands are smeared by 0.1 eV, and their lifetimes, which would smooth peaks and dips, are left out.", "A reflectance is a flat surface's at normal incidence, and the colour is that of its mirror reflection in daylight. They and ε are means over polarisations. The film is free-standing and has that mean ε, and the sunlight is AM1.5G. The sphere is far smaller than the wavelength, and a value for a range is a mean over photon energy.", "The 4f electrons of Er are held in the core, so every transition from or to them is missing.", "The lowest plasmon is taken as the first energy at which ε₁ rises through zero with an ε₂ under 2, or under 5 if that zero is sharp. The strongest peak of energy loss can lie far higher. Over 8 eV ε₁ often grazes zero, so the plasmon can be many eV wide, and another zero could have counted. Its energy hasn't been tested against measurement.", "The remaining notes are on the crystal's structure and ground state.", "Er is calculated as trivalent, with its 4f electrons held in the core, so their moment and levels are left out. Its PAW file is pslibrary's, regenerated with an added f projector that was set by agreement with VASP."], "values": {"unscreened_plasma_energy_of_free_electrons_eV": 4.58, "least_unscreened_plasma_energy_over_polarisations_eV": 2.8, "polarisation_of_plasmon_and_onset": "along a", "lowest_plasmon_eV": 12.8, "interband_onset_eV": null, "reflectance_percent": {"450 nm": 49, "550 nm": 52, "633 nm": 59, "650 nm": 59}, "permittivity_at_633_nm": {"ε1": -6.2, "ε2": 16}, "interband_ε2": {"0.5 eV": 68, "0.75 eV": 46, "1 eV": 28, "1.25 eV": 22, "1.5 eV": 23, "2 eV": 15, "3 eV": 11, "5 eV": 6.9}, "plasmonic_quality_−ε1/ε2_at_633_nm": 0.39, "colour_CIELAB": {"L*": 78, "a*": 3, "b*": 4, "C*": 5}, "sunlight_absorbed_by_an_opaque_piece_percent": 40, "daylight_through_a_10_nm_film_percent": 31, "width_of_hyperbolic_range_eV": 0.0, "absorption_of_a_small_sphere_in_water_um2_per_um3": {"400 to 700 nm": 19, "700 to 1350 nm": 5.9}, "mean_interband_ε2_from_800_to_2500_nm": 35}, "structure": {"cell": {"a": 3.859, "b": 14.092, "c": 3.597}, "sites": [["Er", "4i", 0, 0.139, 0], ["Ni", "4j", 0, 0.3008, 0.5], ["In", "2c", 0.5, 0, 0.5]], "relaxed_in": "r²SCAN", "starting_structure": "a calculated one from the Materials Project"}, "ground_state": {"method": "r²SCAN", "program": "our DFT code", "energy_above_hull_meV_per_atom": 0, "magnetic_order_without_4f_moments": "none"}, "notes_on_the_results": {"notes": ["The free electrons' plasma energy is 4.58 eV (5.4 along a, 2.8 along b and 5.1 along c). The plasmon is given for light polarised along a, where the crystal conducts best. That polarisation's ε₁ first rises through zero at 2.30 eV, but with an ε₂ of 14 that is too damped to count as a plasmon. The lowest zero that is sharp, or has little loss, is the plasmon at 12.80 eV.", "For light polarised along a, the ε₂ of the transitions between bands is already over 1 at 0.3 eV, the lowest energy that is looked at, so no onset is given. A clear window, in which it stays under 1 just above the plasmon, is looked for only where the plasmon lies under 5 eV.", "At 633 nm, by axis, ε is −4.6 + 15i along a, −0.26 + 15i along b and −14 + 17i along c. Depending on the polarisation, it reflects 56% along a, 50% along b and 70% along c, a contrast of 20 points.", "The absorption of a small sphere of it in water has no strong, clear peak between 0.5 and 5 eV, but rises to 78 μm² per μm³ by 5 eV. The sphere's plasmon needs ε₁ near −3.5 and a small ε₂.", "From 2.14 eV to 2.70 eV, ε₁ is negative for one polarisation and positive for another, and that is the widest of several such stretches. But to count as hyperbolic it has to be larger in size than ε₂ in both, and no such range is 0.05 eV wide. Within that stretch it comes nearest at 2.56 eV, where ε is −0.76 + 16i along a, 1.0 + 13i along b and −4.3 + 9.5i along c."]}, "run_times": {"this_property": ["Our DFT code, r²SCAN single point with independent-particle optics (5 atoms, 576 k-points, 49 empty bands): 21 min on 4 vCPUs (AMD EPYC)."]}}